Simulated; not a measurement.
{"formula": "Se2O5", "space_group": "P2_1/c", "property": "surface energy and band edges", "of": {"face": "(1 0 0)", "termination": "2 O, with 3 O at 0.15 Å beneath it as cut"}, "method": {"name": "r²SCAN+rVV10 on a slab, with HSE06 for the band edges that are marked so", "program": "dft", "known_error": "In our tests on ten faces, ionisation energies were on average 0.4 eV off in HSE06 and 0.8 in r²SCAN, and up to 1.1 and 1.7 too low (MgO), and seven faces' affinities 0.3 and 0.4 eV off on average, and up to 0.9 and 1.2; the surface energy is untested."}, "notes": ["Layers, chains or molecules can stay where the learned potential left them, with forces under the limit, so the outer atoms' moves are unsure.", "The cut breaks no bond between nearest neighbours.", "The slab is bare and stoichiometric. A learned potential (PET-OMat) chose its cut and starting positions, from which r²SCAN+rVV10 relaxed it, with its middle held. A reconstruction may have been missed.", "The remaining notes are on the crystal's structure and ground state.", "The gap in r²SCAN+rVV10 is typically 20 to 30% too narrow, by our tests."], "caution": "The crystal's structure or ground state is in some doubt; see the notes after the results.", "values": {"surface_energy_J_per_m2": 0.14, "ionisation_energy_eV": 8.5, "electron_affinity_eV": 4.85, "ionisation_energy_hse06_eV": 9.16, "electron_affinity_hse06_eV": 4.48, "gap_at_face_eV": 3.65, "tensile_surface_stress_averaged_over_directions_N_per_m": 0.0, "outer_atoms_move_out_from_slab_middle_A": {"O": 0.04}}, "structure": {"cell": {"a": 4.494, "b": 6.956, "c": 13.59, "beta": 92.37}, "sites": [["Se", "4e", 0.0015, 0.2033, 0.1291], ["Se", "4e", 0.1483, 0.2483, 0.8618], ["O", "4e", 0.2082, 0.6098, 0.8777], ["O", "4e", 0.2073, 0.154, 0.0384], ["O", "4e", 0.2062, 0.7567, 0.6408], ["O", "4e", 0.2332, 0.5167, 0.3446], ["O", "4e", 0.2476, 0.2103, 0.2294]], "relaxed_in": "r²SCAN+rVV10", "starting_structure": "a measured one from the Crystallography Open Database", "slab": {"atoms": 140, "thickness_A": 22.5, "surface_cell": {"a": 6.96, "b": 13.59, "gamma": 90.0}}}, "ground_state": {"method": "r²SCAN+rVV10", "program": "dft", "energy_above_hull_meV_per_atom": 81, "magnetic_order": "none"}, "notes_on_the_results": {"notes": ["The remaining notes are on the crystal's structure and ground state.", "Learned potentials relaxed some other structures of this formula and put them higher, and DFT didn't calculate them, so one may still be lower."]}, "run_times": {"this_property": ["The learned potential PET-OMat, first guess at the structure, which DFT may not use (28 atoms): 9 s on 4 vCPUs (Intel Xeon).", "The learned potential PET-OMat, screening and relaxations of candidate slabs, 4 runs: from 90 s (at most 128 atoms, 1 face) to 15 min (at most 128 atoms, 13 faces) on 16 vCPUs (AMD EPYC), summing to 25 min.", "r²SCAN+rVV10 relaxation in a fixed cell, 6 runs (cell with vacuum): from 20 s (28 atoms, 12 k-points, 9 steps) to 2.0 min (140 atoms, 6 k-points, 5 steps) on 16 vCPUs (AMD EPYC), summing to 7.2 min.", "r²SCAN+rVV10 single point, 11 runs: from 7 s (28 atoms, 30 k-points) to 63 s (140 atoms, 6 k-points, cell with vacuum) on 16 vCPUs, summing to 4.5 min.", "r²SCAN+rVV10 single point (28 atoms, 6 k-points, cell with vacuum): 14 s on 4 vCPUs (AMD EPYC).", "r²SCAN+rVV10 single point with band energies, 3 runs (cell with vacuum): from 45 s (56 atoms, 15 k-points, bands at 35 k-points) to 2.9 min (140 atoms, 6 k-points, bands at 17 k-points) on 16 vCPUs (AMD EPYC), summing to 5.7 min.", "r²SCAN+rVV10 single point with band energies, 2 runs (28 atoms, bands at 1 k-point): 11 s (20 k-points) and 17 s (18 k-points) on 4 vCPUs (AMD EPYC).", "HSE06 single point with band energies (28 atoms, 18 k-points, bands at 4 k-points): 40 s on 16 vCPUs (AMD EPYC).", "HSE06 single point, 2 runs (84 atoms, 2 k-points, cell with vacuum): 9.0 to 38 min each on 32 vCPUs (AMD EPYC).", "HSE06 single point (28 atoms, 6 k-points, cell with vacuum): 2.0 min on 16 vCPUs (AMD EPYC).", "Together these used 37 vCPU-hours.", "These runs were for 3 cuts of its faces together."]}}